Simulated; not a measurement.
{"formula": "Ca3Ag3In", "space_group": "C2/m", "property": "Bader charges", "method": {"name": "r²SCAN, with Bader's analysis of the density", "program": "our DFT code", "known_error": "In our tests on over 100 crystals, our DFT code's and VASP's mean charges of an element differed by 0.01 e in the median, and by about 0.3 e at most, in perchlorates, where our DFT code's match a calculation with all the electrons."}, "notes": ["Sites are numbered by element in the order of the structure's list, and are given only where an element's atoms differ by 0.05 e or more.", "A Bader charge is not an oxidation state: in a salt it's usually smaller, and in an alloy it also counts how the atoms share the space.", "Our own script averages the atoms' charges, and gives any maximum of the density on a bond between two like atoms of a non-metal or metalloid to those atoms.", "Electrons between the atoms, as in an electride, count as an atom's unless the density has a maximum there."], "caution": "The crystal's structure or ground state is in some doubt; see the notes after the results.", "structure": {"cell": {"a": 11.673, "b": 4.448, "c": 15.135, "beta": 109.29}, "sites": [["Ca", "4i", 0.0194, 0, 0.3807], ["Ca", "4i", 0.1097, 0, 0.9238], ["Ca", "4i", 0.2393, 0, 0.2275], ["Ag", "4i", 0.3756, 0, 0.4574], ["Ag", "4i", 0.3933, 0, 0.9237], ["Ag", "4i", 0.476, 0, 0.7699], ["In", "4i", 0.2659, 0, 0.6025]], "relaxed_in": "r²SCAN", "starting_structure": "a calculated one from the Alexandria database"}, "values": {"mean_charges_e": {"Ca": 1.37, "Ag": -1.23, "In": -0.41}, "charges_of_unlike_sites_e": {"Ag1": -0.94, "Ag2": -1.35, "Ag3": -1.4}, "mean_basin_volumes_Å3": {"Ca": 16.4, "Ag": 35.5, "In": 29.8}}, "ground_state": {"method": "r²SCAN", "program": "our DFT code", "energy_above_hull_meV_per_atom": 53, "magnetic_order": "none"}, "notes_on_the_results": {"notes": ["The remaining notes are on the crystal's structure and ground state.", "Another structure of this formula, one built by analogy with a form of Ca₃Au₃In, in space group Pnma, lies 51 meV per atom below the crystal."]}, "run_times": {"this_property": ["Our DFT code, r²SCAN single point with Bader charges (14 atoms, 288 k-points): 33 s on 16 vCPUs (Intel Xeon)."]}}